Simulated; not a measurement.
{"formula": "ScAlTeO6", "space_group": "P-31c", "property": "band gap", "method": {"name": "HSE06, without phonons or spin–orbit coupling, but for the values that name the coupling", "program": "dft"}, "notes": ["HSE06's band edges were sought on its k-mesh, at points where the ground state's bands lie at or near their edges, and where its own levels pointed to a narrower gap. So a place that symmetry doesn't fix is usually taken from those bands, and is only rough.", "The change that spin–orbit coupling makes to the gap is from HSE06 made self-consistent with it.", "Coordinates of k are in the reciprocal axes of the conventional cell."], "values": {"band_gap_eV": 5.29, "gap_type": "indirect", "valence_top_at": "near k = (0.19, 0.19, 0.04)", "conduction_bottom_at": "M", "least_direct_gap_eV": 5.4, "least_direct_gap_at": "near k = (0.45, 0, 0)", "band_gap_with_spin_orbit_eV": 5.3, "least_direct_gap_with_spin_orbit_eV": 5.41}, "structure": {"cell": {"a": 4.957, "c": 9.149}, "sites": [["Sc", "2b", 0, 0, 0], ["Al", "2c", "1/3", "2/3", 0.25], ["Te", "2d", "2/3", "1/3", 0.25], ["O", "12i", 0.0026, 0.355, 0.1361]], "relaxed_in": "r²SCAN", "starting_structure": "a calculated one from the Alexandria database"}, "ground_state": {"method": "r²SCAN", "program": "dft", "energy_above_hull_meV_per_atom": 24, "band_gap_eV": 4.0, "band_gap_with_spin_orbit_eV": 4.01, "magnetic_order": "none"}, "notes_on_the_results": {"on_the_method": {"known_error": "In our tests on crystals other than halides to which it gave 4 to 6 eV, HSE06 missed 14 measured band gaps by 0.4 eV on average, nearly always too narrow, and 28 edges of absorption by as much, either way."}}, "run_times": {"this_property": ["HSE06 single point with band energies, 2 runs (18 atoms, 32 k-points): 20 s (bands at 2 k-points) and 28 s (bands at 3 k-points) on 16 vCPUs (AMD EPYC).", "HSE06+SOC single point with band energies (18 atoms, 32 k-points, bands at 2 k-points): 2.1 min on 16 vCPUs (AMD EPYC).", "Together these used 46 vCPU-minutes."]}}